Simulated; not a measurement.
{"formula": "C32H26N2O12", "space_group": "P-1", "property": "orbital make-up of the electronic states", "method": {"name": "r²SCAN+rVV10, with Löwdin's projections of the states", "program": "our DFT code", "known_error": "In our tests on 61 crystals, our DFT code and VASP agreed within 0.05 eV on a centre and 1 point on a share nine times in ten, but another choice of orbitals often changes a share by 10 to 60% of itself, and typically moves a centre by 0.1 eV, or by 0.3 for an early metal's d and 0.7 for a metal's p."}, "notes": ["Our DFT code projects the states on free atoms' orbitals, made orthogonal by Löwdin's method, and our own script averages over energy, so counts and shares are approximate.", "A shell's centre is the mean energy of the middle 80% of its filled states, over all its element's atoms, and its marks are the means around their 10% and 90% points. Its count includes its share of the bonds, so a formally empty shell has one too.", "What a shell has below the lowest energy that is counted, as in the 2s bands of N, O and F, is left out, so its count can be short.", "Energies are from the valence-band top, and states are counted down to −12 eV. A shell may have gaps between its marks, so its centre is a mean and needn't be a level. Weight in a distant band can pull a mark far out, and the centre too.", "The shares of the highest filled and the lowest empty state are means over any states that are degenerate with them. Those within 0.3 eV can differ, since a flatter band nearby can outweigh that state.", "The rest of the states lies in shells that aren't named, such as most elements' outer s, or in no orbital, as between the atoms."], "caution": "The crystal's structure or ground state is in some doubt; see the notes after the results.", "structure": {"cell": {"a": 6.823, "b": 9.831, "c": 10.048, "alpha": 83.33, "beta": 81.92, "gamma": 77.41}, "sites": [["C", "2i", 0.0282, 0.194, 0.2334], ["C", "2i", 0.0319, 0.0184, 0.4315], ["C", "2i", 0.0441, 0.8463, 0.6267], ["C", "2i", 0.0499, 0.3382, 0.782], ["C", "2i", 0.1044, 0.2048, 0.845], ["C", "2i", 0.1235, 0.3698, 0.6484], ["C", "2i", 0.1687, 0.9186, 0.3561], ["C", "2i", 0.1792, 0.75, 0.5508], ["C", "2i", 0.2337, 0.9569, 0.2144], ["C", "2i", 0.2328, 0.0977, 0.7744], ["C", "2i", 0.2403, 0.7858, 0.4151], ["C", "2i", 0.2505, 0.2638, 0.5771], ["C", "2i", 0.3028, 0.1291, 0.6389], ["C", "2i", 0.3305, 0.2897, 0.4338], ["C", "2i", 0.4245, 0.4356, 0.9071], ["C", "2i", 0.4834, 0.3612, 0.04], ["H", "2i", 0.0506, 0.5809, 0.1621], ["H", "2i", 0.0475, 0.1822, 0.9496], ["H", "2i", 0.0794, 0.4736, 0.5991], ["H", "2i", 0.2363, 0.6466, 0.5975], ["H", "2i", 0.2842, 0.9519, 0.9347], ["H", "2i", 0.2647, 0.4877, 0.9171], ["H", "2i", 0.3435, 0.71, 0.3553], ["H", "2i", 0.3955, 0.8982, 0.7827], ["H", "2i", 0.3757, 0.4314, 0.2937], ["H", "2i", 0.4005, 0.0476, 0.5825], ["H", "2i", 0.3877, 0.2865, 0.0783], ["H", "2i", 0.3573, 0.6925, 0.9713], ["H", "2i", 0.4528, 0.3619, 0.8304], ["O", "2i", 0.0145, 0.6918, 0.8256], ["O", "2i", 0.1644, 0.0924, 0.1637], ["O", "2i", 0.3221, 0.4236, 0.3922], ["O", "2i", 0.3443, 0.8804, 0.1375], ["O", "2i", 0.3985, 0.1958, 0.3593], ["O", "2i", 0.4547, 0.4613, 0.1378], ["N", "2i", 0.2805, 0.963, 0.8334]], "relaxed_in": "r²SCAN+rVV10", "starting_structure": "a measured one from the Crystallography Open Database"}, "values": {"filled_shells": {"C 2p": {"electrons_per_atom": 2.5, "centre_eV": -5.64, "lower_mark_eV": -9.8, "upper_mark_eV": -1.9}, "H 1s": {"electrons_per_atom": 0.6, "centre_eV": -6.24, "lower_mark_eV": -9.9, "upper_mark_eV": -3.3}, "O 2p": {"electrons_per_atom": 4.4, "centre_eV": -4.65, "lower_mark_eV": -8.3, "upper_mark_eV": -1.9}, "N 2p": {"electrons_per_atom": 4.1, "centre_eV": -5.3, "lower_mark_eV": -9.3, "upper_mark_eV": -0.2}}, "shares_within_0.3_eV_of_the_valence_band_top_percent": {"C 2p": 61, "N 2p": 34, "O 2p": 3, "the rest": 2}, "shares_within_0.3_eV_of_the_conduction_band_bottom_percent": {"C 2p": 75, "O 2p": 20, "N 2p": 3, "the rest": 2}, "shares_of_the_highest_filled_state_percent": {"C 2p": 62, "N 2p": 34, "O 2p": 1, "the rest": 2}, "shares_of_the_lowest_empty_state_percent": {"C 2p": 75, "O 2p": 20, "N 2p": 2, "the rest": 2}}, "ground_state": {"method": "r²SCAN+rVV10", "program": "our DFT code", "energy_above_hull_meV_per_atom": 208, "magnetic_order": "none"}, "notes_on_the_results": {"notes": ["The remaining notes are on the crystal's structure and ground state.", "Its volume ends 5% smaller than in the measured structure from which it began. The calculation leaves out thermal and zero-point expansion.", "In our tests on crystals of molecules, so narrow a gap in r²SCAN+rVV10 was typically 25 to 40% narrower than HSE06's, which may itself be too narrow."]}, "run_times": {"this_property": ["Our DFT code, r²SCAN+rVV10 single point with density of states (72 atoms, 36 k-points, 324-point k-mesh for the density of states): 6.8 min on 16 vCPUs (Intel Xeon)."]}}